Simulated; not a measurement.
{"formula": "Ca4Hf4O11", "space_group": "Pm", "property": "spontaneous polarisation and its reversal", "method": {"name": "r²SCAN, by the Berry phase along a path from a relaxed non-polar structure, at 0 K", "program": "The DFT code, with our own scripts for that structure, the path, the branch and the barrier", "known_error": "In our tests on 22 ferroelectric phases, the polarisation at 0 K was typically 28% from the one measured at finite temperature and usually too high, by half or more in all five with barriers under 5 meV per atom. At worst it was 6.6 times the measured one in SrBi₂Ta₂O₉ and 3.5 times in Sn₂P₂S₆, or 1.9 and 2.3 times other published values, which we took up only after seeing those misses. No measurement tests the barrier or the field."}, "notes": ["The polarisation by this route is the change from the reference, a non-polar structure halfway to the reversed crystal, on the one branch that the Berry phase follows over 6 points of a path from there to the crystal, which are interpolated and not relaxed. It is the charge that this route carries, and one that moves other atoms, or turns whole molecules, can give another size or the opposite sign.", "The components add as vectors along the cell's oblique axes, and so aren't projections.", "The reference was relaxed with its symmetry held, and is given with its own axes, origin and order of sites.", "The reference is the top of the path. Another route could be easier.", "The ideal field comes from the path's steepest slope of the energy against the polarisation, with the whole crystal turning over at once. Real crystals switch at far lower fields, by moving the walls between domains, if they don't break down first.", "The search went on to far references, which take a large shear, or a shift of over 1.2 Å for some atom or 0.56 Å as a root mean square.", "References were sought only in the crystal's primitive cell. An antipolar order that needs a larger cell wasn't tried, and could lie far lower, even below the crystal.", "The values leave out spin–orbit coupling."], "caution": "Some of these results are doubtful; see the notes after them.", "structure": {"cell": {"a": 5.575, "b": 7.962, "c": 5.728, "beta": 89.97}, "sites": [["Ca", "1a", 0, 0, 0], ["Ca", "1a", 0.4799, 0, 0.4953], ["Ca", "1b", 0.4967, 0.5, 0.5778], ["Ca", "1b", 0.9656, 0.5, 0.0968], ["Hf", "2c", 0.4896, 0.2503, 0.0442], ["Hf", "2c", 0.989, 0.2503, 0.547], ["O", "1a", 0.5932, 0, 0.0866], ["O", "1a", 0.8892, 0, 0.5868], ["O", "1b", 0.0859, 0.5, 0.5077], ["O", "2c", 0.1902, 0.1968, 0.2475], ["O", "2c", 0.293, 0.1988, 0.7482], ["O", "2c", 0.69, 0.2998, 0.344], ["O", "2c", 0.789, 0.3025, 0.8454]], "relaxed_in": "r²SCAN", "starting_structure": "a calculated one from the Open Quantum Materials Database"}, "values": {"spontaneous_polarisation_μC_per_cm2": null, "switching_barrier_upper_bound_meV_per_atom": 50.5, "polar_well_depth_upper_bound_meV_per_atom": 50.5, "ideal_switching_field_upper_bound_MV_per_cm": 216, "polarisation_by_this_route_μC_per_cm2": 4.3, "its_components_along_the_axes_μC_per_cm2": {"a": -2.4, "c": -3.5}, "quanta_between_branches_μC_per_cm2": {"a": 35.1, "c": 36.1}, "shifts_along_the_polarisation_Å": {"Ca1": 0.23, "Ca2": 0.32, "Ca3": -0.12, "Ca4": -0.11, "Hf1": 0.06, "Hf2": 0.05, "O1": -0.47, "O2": 0.18, "O3": -0.07, "O4": -0.12, "O5": 0.01, "O6": 0.08, "O7": 0.22}, "reference_band_gap_eV": 0.81, "reference_energy_above_the_crystal_meV_per_atom": 50.5, "reference_structure": {"space_group": "P4/m", "cell": {"a": 5.639, "c": 8.12}, "sites": [["Ca", "2e", 0, 0.5, 0], ["Ca", "2f", 0, 0.5, 0.5], ["Hf", "2g", 0, 0, 0.2511], ["Hf", "2h", 0.5, 0.5, 0.254], ["O", "1a", 0, 0, 0], ["O", "1b", 0, 0, 0.5], ["O", "1c", 0.5, 0.5, 0], ["O", "8l", 0.1806, 0.3218, 0.2509]]}}, "ground_state": {"method": "r²SCAN", "program": "dft", "energy_above_hull_meV_per_atom": 68, "magnetic_order": "none"}, "notes_on_the_results": {"notes": ["The polarisation is given as this route's and not as the crystal's, since the route carries so little charge for its barrier that a field is unlikely to drive it.", "The shifts of the crystal's sites run from the reference to the crystal, and are measured from the mean of the O atoms. The largest shift in any direction is 0.65 Å, of O.", "The path has a gap at every point that was calculated.", "Another reference, in space group C2/m, lies 218 meV per atom above the crystal. It gives no polarisation, since it has no gap, or one under 0.15 eV, in r²SCAN (whose gaps are usually too narrow).", "A far one, in space group P2/m, lies 170 meV per atom above the crystal. It gives no polarisation, since it has no gap, or one under 0.15 eV, in r²SCAN (whose gaps are usually too narrow).", "The remaining notes are on the crystal's structure and ground state.", "At its size, the gap in r²SCAN is typically 20 to 40% too narrow, by our tests, and can be under half the real one."]}, "run_times": {"this_property": ["r²SCAN relaxation, 8 runs (19 atoms): from 11 s (72 k-points, 9 steps) to 94 s (350 k-points, 3 steps) on 16 vCPUs, summing to 5.0 min.", "r²SCAN single point (19 atoms, 150 k-points): 32 s on 4 vCPUs (Intel Xeon).", "r²SCAN single point, 2 runs (19 atoms): 21 s (360 k-points) and 42 s (350 k-points) on 16 vCPUs.", "r²SCAN single point with band energies, 4 runs (19 atoms): from 11 s (96 k-points, bands at 98 k-points) to 36 s (200 k-points, bands at 15 k-points) on 16 vCPUs, summing to 98 s.", "r²SCAN single point with band energies (19 atoms, 96 k-points, bands at 6 k-points): 27 s on 4 vCPUs (Intel Xeon).", "r²SCAN single point with Berry-phase polarisation (19 atoms, 144 k-points): 46 s on 4 vCPUs (Intel Xeon).", "r²SCAN single point with Berry-phase polarisation, 5 runs (19 atoms, 144 k-points): 11 to 32 s each on 16 vCPUs, summing to 95 s.", "Together these used 2.6 vCPU-hours."]}}